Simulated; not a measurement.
{"material": "amorphous Ge₃₁In₁₈S₄₁Te₁₀", "nominal_atomic_percent": {"Ge": 31.0, "In": 18.0, "S": 41.0, "Te": 10.0}, "how_its_cells_were_made": "A learned potential (a NEP) cooled 6 melts of about 100 atoms (starting temperature 1200 K) at 0.7 K/ps, under 0.3 GPa, and another, PET-MAD, annealed them. VASP, in r²SCAN+rVV10 without spin, then relaxed each glass's atoms and volume at 0 K. The melts were cooled under a load, which was chosen to bring six trial glasses near their measured densities. So fast a quench leaves more disorder than a real glass has, and the composition may really crystallise or unmix.", "cell": "Number 3 of 6. One cell's values scatter about the glass's.", "atoms_in_the_cell": {"Ge": 31, "In": 18, "S": 41, "Te": 10}, "structure": {"method": "A learned potential's quench, last relaxed in r²SCAN+rVV10 by our DFT code.", "cubic_cell_side_angstrom": 13.578, "positions_angstrom": {"Ge": [[4.42, 7.03, 6.14], [10.26, 9.31, 13.13], [2.07, 11.52, 1.89], [1.11, 5.63, 5.1], [4.91, 0.12, 6.33], [3.85, 10.87, 8.07], [10.92, 3.1, 4.85], [13.21, 5.15, 2.14], [11.2, 10.13, 9.42], [9.36, 10.73, 3.88], [3.59, 5.52, 7.95], [12.22, 8.95, 1.51], [2.29, 13.09, 10.21], [2.19, 5.85, 12.65], [1.97, 2.04, 6.02], [6.95, 7.29, 5.99], [3.75, 9.43, 5.96], [12.65, 9.61, 5.78], [8.3, 9.52, 11.37], [9.53, 0.48, 0.21], [7.48, 8.51, 9.13], [1.97, 3.29, 11.74], [1.73, 1.75, 0.23], [2.79, 1.7, 2.57], [12.12, 13.15, 6.29], [10.25, 1.18, 8.4], [0.37, 6.0, 8.6], [7.67, 0.44, 4.59], [7.71, 9.62, 5.64], [6.5, 5.17, 10.49], [13.2, 0.82, 9.72]], "In": [[5.15, 1.84, 9.89], [12.19, 12.91, 0.07], [8.0, 7.86, 2.22], [5.44, 5.79, 0.79], [11.12, 7.13, 11.94], [12.98, 0.9, 3.73], [2.53, 7.56, 2.44], [10.52, 6.69, 4.78], [5.05, 1.92, 13.53], [6.12, 11.9, 12.82], [6.17, 11.83, 9.05], [5.4, 1.62, 3.44], [5.29, 10.26, 2.75], [10.86, 6.54, 8.3], [8.74, 3.92, 1.56], [8.23, 3.16, 8.43], [4.23, 8.59, 11.44], [11.9, 3.35, 12.63]], "S": [[13.45, 3.14, 10.72], [6.23, 3.66, 1.87], [8.03, 6.23, 4.32], [12.92, 1.81, 0.81], [3.38, 5.98, 4.4], [10.81, 4.77, 2.96], [10.36, 8.56, 3.08], [5.31, 8.18, 9.06], [13.48, 7.39, 2.94], [2.73, 9.78, 3.92], [9.52, 2.7, 13.0], [11.07, 0.4, 10.43], [7.24, 0.25, 0.34], [2.88, 5.15, 1.22], [8.09, 6.64, 7.9], [2.96, 12.95, 7.6], [2.41, 6.33, 9.67], [4.49, 12.04, 1.32], [2.7, 2.07, 9.89], [8.11, 6.19, 0.39], [9.92, 13.06, 6.89], [5.36, 4.27, 8.55], [6.34, 9.35, 12.67], [8.04, 10.33, 7.79], [7.82, 10.41, 2.09], [5.41, 7.75, 2.43], [10.71, 8.51, 6.59], [11.56, 5.04, 6.33], [4.28, 2.34, 5.84], [12.64, 5.6, 13.45], [6.5, 0.64, 8.14], [8.0, 11.72, 10.84], [4.7, 12.99, 11.01], [12.47, 1.63, 7.56], [1.4, 2.98, 3.91], [12.38, 8.02, 9.77], [1.77, 4.36, 7.09], [4.6, 6.05, 12.0], [5.69, 10.65, 5.21], [1.98, 13.33, 3.46], [6.5, 3.02, 11.55]], "Te": [[9.99, 5.0, 10.49], [8.17, 2.98, 5.44], [1.0, 7.91, 6.69], [2.13, 8.87, 13.53], [12.45, 11.47, 2.53], [2.28, 10.06, 9.98], [1.57, 12.83, 13.02], [12.21, 10.66, 11.91], [9.56, 1.24, 2.78], [13.22, 11.22, 7.98]]}}, "density": {"method": "The volume that VASP's r²SCAN+rVV10 gave after the learned potential's quench.", "known_error": "It was about 4% under the measured density in 32 chalcogenide glasses and films.", "g_per_cm3": 4.58}, "thermal_conductivity": {"method": "Calculated by the harmonic theory of Allen and Feldman, in r²SCAN+rVV10 without spin, by our plane-wave PAW DFT code. That relaxed the cell's atoms again at its volume, to 0.003 eV/Å, and found its force constants by perturbation theory, at 300 eV and Γ. They were interpolated to 4×4×4 wavevectors, with the long-ranged forces of the Born charges. A mode's diffusivity sums its couplings to the others by the heat flux, and we gave that sum's delta function a Gaussian's standard deviation of 0.48 meV, which is four spacings of the lower half of the modes. The modes have Bose–Einstein statistics, and the structure is frozen at every temperature. Anharmonicity, the long free paths of sound waves, any electrons' heat and a film's interfaces are left out.", "known_error": "It usually reads low, and it failed its check on changes. For about 35 chalcogenide glasses and films at room temperature, it gave a median of about 0.75 of the measured value, and 0.6 to 1.15 for eight in ten. Most bulk selenides read about 0.7, as did Ge₂Sb₂Te₅, the best-measured film, while one laboratory's films and two Te-rich glasses mostly read high. It followed the changes among bulk Ge–Ga–Se glasses, but among like tellurides it did worse than assuming none. Other temperatures are unchecked, and many such glasses soften or crystallise below 600 K.", "at_300_k_w_per_m_k": 0.238, "along_x_y_and_z_at_300_k_w_per_m_k": [0.245, 0.219, 0.251], "by_temperature_w_per_m_k": {"100 K": 0.197, "150 K": 0.219, "200 K": 0.229, "250 K": 0.235, "300 K": 0.238, "400 K": 0.241, "500 K": 0.243, "600 K": 0.244}}, "dielectric_response": {"method": "Perturbation theory in r²SCAN+rVV10 by our DFT code, on one shifted k-point, with the ions' part from the harmonic modes at Γ. One soft mode can dominate that part in a cell.", "known_error": "These weren't checked against measurements, and defect levels in a quenched cell's gap can inflate them. In 99 chalcogenide cells the electronic constant was a median 6% above that of a method in VASP, and the static one 9%. In this cell, the program warned that the k-points may be too few for this response.", "electronic_dielectric_constant": 13.9, "static_dielectric_constant": 34.8, "mean_born_charges_e": {"Ge": 2.35, "In": 3.14, "S": -2.62, "Te": -2.2}}, "run_times": ["r²SCAN+rVV10 relaxation, perturbation theory with a field and Allen–Feldman sums in our DFT code (100 atoms): 631 s on 16 vCPUs (AMD EPYC)."]}